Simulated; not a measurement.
{"formula": "Ca2Ru2Ga2C", "space_group": "C2/m", "property": "Mössbauer parameters", "of": {"nucleus": "99Ru"}, "method": {"name": "r²SCAN", "program": "dft", "known_error": "In our tests its isomer shifts missed 11 measured ones by 0.06 mm/s on average, of a range of 1.9."}, "notes": ["The parameters are for atoms at rest. Velocities are for the γ ray of 89.4 keV. The coupling is eQVzz, for the excited level's tabulated quadrupole moment Q of +231 mb (Stone, IAEA, INDC(NDS)-0833, 2021).", "The isomer shift is against Ru metal, from the density at the nucleus by a straight line that is fitted to the measured shifts of 11 sites. Four of those are complex ions, which we calculated in salts of our own choice. We haven't compared this nucleus's calculated couplings with measured ones."], "values": {"sites": {"Ru": {"isomer_shift_mm_per_s": -0.16, "quadrupole_coupling_mm_per_s": 0.46, "Vzz_1e21_V_per_m2": 5.94, "asymmetry": 0.63, "Vzz_axis": "towards a neighbouring C"}}}, "structure": {"cell": {"a": 11.111, "b": 4.148, "c": 7.277, "beta": 129.81}, "sites": [["Ca", "4i", 0.4351, 0, 0.7045], ["Ru", "4i", 0.196, 0, 0.0865], ["Ga", "4i", 0.156, 0, 0.7066], ["C", "2a", 0, 0, 0]], "relaxed_in": "r²SCAN", "starting_structure": "a calculated one from the Alexandria database"}, "ground_state": {"method": "r²SCAN", "program": "dft", "energy_above_hull_meV_per_atom": 0, "magnetic_order": "none"}, "notes_on_the_results": {"notes": ["By Löwdin's projections, Ru's d orbitals hold 7.34 electrons, and dxy + dx²−y² − (dxz + dyz)/2 − dz² is +0.40, with z along the axis of Vzz. These counts move charge from anions to cations, so they compare only between sites with like neighbours, and to about 0.03 electron. A positive imbalance makes Vzz more positive, but uneven p orbitals, which aren't counted, often outweigh it."]}, "run_times": {"this_property": ["r²SCAN single point with electric field gradients, 2 runs (7 atoms): 18 s (1,512 k-points) and 31 s (3,200 k-points) on 16 vCPUs (AMD EPYC).", "r²SCAN single point (7 atoms, 720 k-points): 13 s on 16 vCPUs (AMD EPYC).", "Together these used 17 vCPU-minutes."]}}